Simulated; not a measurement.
{"formula": "MoCr2Rh5", "space_group": "I4/mmm", "property": "Bader charges", "method": {"name": "r²SCAN, with Bader's analysis of the density", "program": "our DFT code", "known_error": "In our tests on over 100 crystals, our DFT code's and VASP's mean charges of an element differed by 0.01 e in the median, and by about 0.3 e at most, in perchlorates, where our DFT code's match a calculation with all the electrons."}, "notes": ["Sites are numbered by element in the order of the structure's list, and are given only where an element's atoms differ by 0.05 e or more.", "A Bader charge is not an oxidation state: in a salt it's usually smaller, and in an alloy it also counts how the atoms share the space.", "Our own script averages the atoms' charges, and gives any maximum of the density on a bond between two like atoms of a non-metal or metalloid to those atoms.", "Electrons between the atoms, as in an electride, count as an atom's unless the density has a maximum there.", "The remaining notes are on the crystal's structure and ground state.", "r²SCAN puts the magnetic metals Cr, Fe and Co too low in energy beside many of their compounds, so one that has been made can seem unstable, most of all where that element is among its competing phases.", "r²SCAN can give a metal moments that are too large, or that the real one lacks, and can choose the wrong order."], "values": {"mean_charges_e": {"Mo": 0.62, "Cr": 0.92, "Rh": -0.49}, "charges_of_unlike_sites_e": {"Rh1": -0.3, "Rh2": -0.54}, "mean_basin_volumes_Å3": {"Mo": 13.8, "Cr": 9.9, "Rh": 15.3}}, "structure": {"cell": {"a": 5.42, "c": 7.509}, "sites": [["Mo", "2a", 0, 0, 0], ["Cr", "4c", 0, 0.5, 0], ["Rh", "2b", 0, 0, 0.5], ["Rh", "8f", 0.25, 0.25, 0.25]], "relaxed_in": "r²SCAN", "starting_structure": "a calculated one from the Alexandria database"}, "ground_state": {"method": "r²SCAN", "program": "our DFT code", "energy_above_hull_meV_per_atom": 100, "magnetic_order": "antiferromagnetic"}, "run_times": {"this_property": ["Our DFT code, r²SCAN single point with Bader charges (8 atoms, 9×9×9 k-mesh, spin-polarised): 31 s on 16 vCPUs (Intel Xeon)."]}}